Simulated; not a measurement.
{"formula": "RhI3", "space_group": "R-3", "property": "relaxed structure and formation energy", "method": {"name": "r²SCAN+rVV10", "program": "our DFT code", "known_error": "On layered crystals in our tests, it missed measured formation enthalpies by 0.08 eV per atom and volumes by 1.9% on average. Its competing phases and elements may have used any of our builds. Put on one zero, their energies agreed within 0.13 meV per atom in nine of ten, but about one magnetic run in fifty ended in another state."}, "notes": ["A learned potential took the relaxation's first steps, and DFT finished it. No distortion of lower symmetry was looked for, except any that an order of spins or orbitals brings, so the crystal may be unstable against one.", "The values with spin–orbit coupling rest on a further run, with no atom moved. All the others leave it out. In our tests on six compounds, our DFT code and VASP differed by 0.01 eV per atom on average in the coupling's effect on the formation energy.", "The hull is built from a list of measured and predicted phases of these elements, in the same method. Most of those were relaxed by a learned potential and then loosely by DFT, which in a few left the potential's cell as it was.", "In our tests the cohesive energies of 22 transition metals missed by 0.4 eV per atom on average, and a compound carries its elements' errors in proportion.", "The formation energy is relative to fcc Rh and solid I₂.", "In our tests on compounds of Rh, Ir, Pd, Pt or Au with oxygen or a halogen, the gap in r²SCAN+rVV10 was typically 30 to 50% narrower than HSE06's, which may itself be too wide.", "With spin–orbit coupling a gap in r²SCAN+rVV10 is usually too narrow, so it needn't be nearer the real one than the gap without."], "values": {"formation_energy_eV_per_atom": -0.354, "energy_above_hull_meV_per_atom": 0, "cohesive_energy_eV_per_atom": 2.9, "band_gap_eV": 1.22, "gap_is_direct": false, "least_direct_gap_eV": 1.35, "density_g_per_cm3": 6.18, "volume_Å3_per_atom": 32.47, "magnetic_order": "none", "formation_energy_with_spin_orbit_eV_per_atom": -0.341, "band_gap_with_spin_orbit_eV": 1.03, "least_direct_gap_with_spin_orbit_eV": 1.18, "dimensions_of_bonding": 2, "is_polar": false, "nearest_neighbours_Å": {"Rh–I": 2.67}, "neighbours": {"Rh": "6 I (3 at 2.67 and 3 at 2.68 Å) [RhI₆ octahedron, angles 85 to 92°]", "I": "2 Rh at 2.67 and 2.68 Å (95° apart)"}, "shortest_distances_of_other_pairs_Å": {"Rh–Rh": 3.93}, "lowest_mixture_of_other_formulas": [{"formula": "RhI2", "space_group": "P4_2/mnm", "share_of_atoms": 0.75, "formation_energy_eV_per_atom": -0.16, "structure_is_from": "the Materials Project"}, {"formula": "I2", "share_of_atoms": 0.25}], "energy_above_that_mixture_meV_per_atom": -235}, "measured": ["Measured on RhI3 (monoclinic, C2/m): density 6.4 g/cm³ (298 K).", "Measured on RhI3 (phase not stated): density 6.4 g/cm³ (monoclinic).", "Measured on RhI3 (C2/m): formation enthalpy -40 kcal/mol (298 K).", "Measured on RhI3 (C2/m): formation enthalpy -40 kcal/mol, or -0.434 eV/atom (298 K).", "Measured on RhI3 (C2/m): optical gap 1.2 eV (powder)."], "structure": {"cell": {"a": 6.802, "c": 19.453}, "sites": [["Rh", "6c", 0, 0, 0.166], ["I", "18f", 0.0024, 0.3531, 0.4225]], "relaxed_in": "r²SCAN+rVV10", "before_relaxation": {"source": "a calculated one from the Alexandria database", "space_group": "R-3", "cell": {"a": 6.912, "c": 21.058}, "sites": [["Rh", "6c", 0, 0, 0.1664], ["I", "18f", 0.0007, 0.3576, 0.4282]]}}, "notes_on_the_results": {"notes": ["Through its 6 I, Rh shares edges with 3 Rh.", "The strongest bonds, judged by their lengths, form layers, and the shortest contact between those is I–I at 4.12 Å.", "Another structure of this formula, one from the Materials Project in space group C2/m, lies 1 meV per atom below the crystal, which counts as a tie, and has nearly the same volume.", "No moments survive from a start with parallel spins.", "The band gap is indirect, from the zone-boundary point k = (0.5, 0, 0.5) to the zone-boundary point k = (0, 0, 1.5). The least direct gap lies at a point near k = (0.33, 0, 1.5). Here k is in the reciprocal axes of the conventional cell."]}, "run_times": {"relaxation_and_ground_state": ["The learned potential PET-MAD, first guess at the structure, which DFT may not use (8 atoms): 16 s on 4 vCPUs (AMD EPYC).", "Our DFT code, r²SCAN+rVV10 single point, 2 runs (8 atoms): 8 s (25 k-points) and 17 s (50 k-points, spin-polarised) on 4 vCPUs (Intel Xeon).", "Our DFT code, r²SCAN+rVV10 relaxation (8 atoms, 50 k-points, 6 steps): 19 s on 4 vCPUs (Intel Xeon).", "Our DFT code, r²SCAN+rVV10 relaxation (8 atoms, 196 k-points, 2 steps): 12 s on 16 vCPUs (Intel Xeon).", "Our DFT code, r²SCAN+rVV10 single point with band energies, 2 runs (8 atoms, 50 k-points): 18 s (bands at 41 k-points) and 31 s (bands at 26 k-points) on 4 vCPUs (Intel Xeon).", "Our DFT code, r²SCAN+rVV10+SOC single point with band energies, 2 runs (8 atoms, 25 k-points): 6 s (bands at 12 k-points) and 8 s (with a search for the band edges over many further k-points) on 16 vCPUs (Intel Xeon).", "Together these used 14 vCPU-minutes."]}}